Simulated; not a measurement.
{"subject": "Diffusion of one Ir adatom on bare WC(0001), ending in W", "series": ["Adatoms on bare WC(0001), ending in W, in which the adatom changes", "Ir adatoms on bare faces of compounds and semiconductors, in which the substrate changes"], "substrate": "The cell has W₄₈C₃₆ and one adatom, in 10.07 × 10.07 Å at 120°, and is 24.0 Å high. The slab was cut from the bulk crystal, with 7 atomic layers, and W outermost on both sides. The lowest 3 are held at the bulk's places. Its lattice constants are r²SCAN+rVV10's. The clean slab was relaxed in each semilocal method, also from one random shake, which found nothing lower by over 0.02 eV.", "method": {"r²SCAN+rVV10": "Plane-wave PAW in the DFT code, with a cutoff of 570 eV (the middle of a smooth one), 3 × 3 k-points centred on Γ, Gaussian smearing of 0.15 eV extrapolated to zero, and a dipole correction. Spin is collinear, with a free moment. Each site and saddle is converged to 0.03 eV/Å on DFT's own forces, and each saddle's DFT curvature along its path is negative or nearly zero, unless a doubt says otherwise. Forces had an SCF tolerance of 1e-6 eV an atom, which is looser than the default. Each energy had the default, and the program's search for lower electronic states.", "rev-vdW-DF2": "Converged in the same way in the same cell, with a cutoff of 420 eV. Its points began at r²SCAN+rVV10's, and it had no search of its own for other sites or paths.", "RPBE": "Converged in the same way in the same cell, with a cutoff of 420 eV. Its points began at r²SCAN+rVV10's, and it had no search of its own for other sites or paths.", "search": "The learned potential PET-MAD-S v1.6.0 and then PET-OMAD-S v1.0.0, corrected to this case's 38 r²SCAN+rVV10 points, proposed the structures. From 6 unlike places it found 2 sites and traced 2 paths between sites. Exchange with the surface's atoms isn't covered. Every energy here is DFT's, but which sites a saddle joins, and the stability of each point in other directions, rest on that corrected potential.", "left_out": "The energies have no zero-point or thermal part, and no spin–orbit coupling. The cell is neutral, and the surface has no defects but those named."}, "known_errors": ["Against 87 measured barriers on flat faces, mostly of metals, r²SCAN+rVV10's median error is 26% (0.08 eV), more often too high than too low, which misses our mark of 20%. Between cases that share an adatom or a substrate and differ by over 0.1 eV, it has the right order in 169 of 186 pairs, with a mean error of 47% of the mean difference. The measurements have errors too, and those of different laboratories sometimes differ severalfold. Only 9 of them aren't on metals (Ge(001), Si(001), TiO2(110), graphene), and there the median error is 31% (0.09 eV), or 26% in PBEsol.", "Against 26 measured adsorption energies of metal atoms, nearly all on metals, r²SCAN+rVV10's median error is 26% (0.53 eV; always guessing the measured median gives 15%), and it binds too strongly in 21. That misses our mark of 10%.", "A harder search from other starts, begun on another potential, was made for 19 random cases of this sort (4 slower ones, on the less symmetric faces above all, had not ended, and may do worse). It changed 1 of 18 barriers by over 0.03 eV (+0.12 eV), and 3 more had a value in only one of the searches. Rearranged structures are only met by chance, and it met one over 0.1 eV below the usual search's lowest in 4 of those cases. In one its lowest site was 0.1 eV (3%) lower.", "Thicker or wider slabs of this sort weren't tried with an adatom."], "meanings": "An adsorption energy is from the clean slab and the free atom, and is negative where the atom binds. A barrier for hopping is the highest saddle on the lowest route that was found from the adatom's lowest site to a copy of it, less that site's energy. A structure counts as rearranged, and not as a site, if an atom of the slab has left its place, or if the adatom lies over 2 Å below where it would touch the slab from above (by covalent radii).", "doubts": ["Some of these results are doubtful; see the notes after them."], "energies_eV": {"barrier for hopping, in the easiest direction": {"r²SCAN+rVV10": 0.805, "rev-vdW-DF2": 0.817, "RPBE": 0.779}, "adsorption energy": {"r²SCAN+rVV10": -7.338, "rev-vdW-DF2": -7.664, "RPBE": -6.596}}, "agreement_between_methods": ["The barrier for hopping spans 0.038 eV among these 3 methods, or 5% of their mean size.", "The adsorption energy spans 1.068 eV among these 3 methods, or 15% of their mean size.", "They agree on the sign of each energy that more than one of them gives."], "rates_per_second": {"about": "At 25, 100, 250 and 400 °C, for crossing one copy of that saddle from the site that its barrier counts from, by transition-state theory with no tunnelling or recrossing. Every method takes r²SCAN+rVV10's prefactors, which treat the adatom alone, on a held slab, as a quantum harmonic oscillator. The prefactors haven't been checked against measurements, and an error of 0.1 eV in a barrier changes a rate 49-fold at 25 °C and 5.6-fold at 400 °C.", "hopping, in the easiest direction": {"prefactor": "2.6e12, 2.6e12, 2.6e12, 2.6e12 (from vibrations of 2.7, 2.7 and 5.3 THz at the site, and 3.1 and 5.1 THz across the saddle)", "r²SCAN+rVV10": "6.4e-2, 3.5e1, 4.5e4, 2.4e6", "rev-vdW-DF2": "4.0e-2, 2.4e1, 3.5e4, 2.0e6", "RPBE": "1.8e-1, 7.8e1, 8.1e4, 3.8e6", "fastest_over_slowest": "4.4, 3.3, 2.3, 1.9"}}, "routes_in_r²SCAN+rVV10": {"barrier for hopping, in the easiest direction": "Routes of this height span the whole plane. On the corrected potential one of them has 2 moves, of 1.7 and 1.7 Å, and advances by (0.0, -2.9) Å."}, "sites_and_saddles_in_r²SCAN+rVV10": {"lowest site": {"nearest_neighbours_A": "3 W at 2.49", "height_over_the_clean_slab's_outermost_atom_A": 1.85, "most_displaced_atom_of_the_slab": "W, by 0.06 Å", "adatom's_Bader_charge_e": -0.84, "adatom's_Hirshfeld_moment_muB": 0.42, "cell's_moment_muB": 1.09, "change_in_the_work_function_eV": -0.57, "atoms_around_the_adatom_A": "Ir 0.00 0.00 0.00; W -1.71 0.00 -1.80; W 0.86 -1.48 -1.80; W 0.86 1.48 -1.80; C 0.00 0.00 -3.18; W -1.69 2.92 -1.85; W -1.69 -2.92 -1.85; W 3.38 0.00 -1.85"}, "saddle of the hop": {"energy_over_the_lowest_site_eV": 0.805, "nearest_neighbours_A": "2 W at 2.41, 1 W at 2.88", "height_over_the_clean_slab's_outermost_atom_A": 1.88, "most_displaced_atom_of_the_slab": "W, by 0.09 Å", "adatom's_Bader_charge_e": -0.91, "adatom's_Hirshfeld_moment_muB": 0.49, "cell's_moment_muB": 0.79, "change_in_the_work_function_eV": -0.54, "adatom's_rough_share_of_the_motion_along_the_path": 0.96, "atoms_around_the_adatom_A": "Ir 0.00 0.00 0.00; W 1.46 -0.54 -1.84; W -1.20 0.99 -1.84; W -1.12 -1.94 -1.81; W 1.39 2.42 -1.84; C 0.55 0.96 -3.20; C 0.56 -1.95 -3.23; C -1.97 -0.49 -3.23; W 1.40 -3.42 -1.89; W -3.66 -0.49 -1.89"}, "other site 1": {"energy_over_the_lowest_site_eV": 0.732, "nearest_neighbours_A": "1 W at 2.44, 2 W at 2.52", "height_over_the_clean_slab's_outermost_atom_A": 1.86, "most_displaced_atom_of_the_slab": "W, by 0.09 Å", "adatom's_Bader_charge_e": -0.95, "adatom's_Hirshfeld_moment_muB": 0.62, "cell's_moment_muB": 1.67, "change_in_the_work_function_eV": -0.5, "atoms_around_the_adatom_A": "Ir 0.00 0.00 0.00; W -0.82 1.43 -1.80; W -0.78 -1.58 -1.79; W 1.77 -0.11 -1.79; C -1.63 -0.08 -3.18; C 0.88 1.38 -3.19; C 0.89 -1.54 -3.20; W -3.33 -0.08 -1.85; W 1.74 2.85 -1.85; W 1.74 -3.01 -1.87"}}, "clean_surface": {"work_function_eV": {"r²SCAN+rVV10": 5.18, "rev-vdW-DF2": 5.11, "RPBE": 4.81}, "top_layer's_d_band_centre_from_the_Fermi_level_eV": {"r²SCAN+rVV10": {"W": 0.45}}}, "free_atom": {"moment_muB": {"r²SCAN+rVV10": 3.0, "rev-vdW-DF2": 3.0, "RPBE": 3.0}}, "notes_on_the_results": {"doubts": ["The search in r²SCAN+rVV10 ended with a site or path that DFT hadn't converged and that might change a barrier."]}, "run_times": ["r²SCAN+rVV10 relaxation of a clean slab (84 atoms): 477 s on 16 vCPUs (Intel Xeon).", "search for sites and paths on the learned potential PET-MAD-S v1.6.0 (85 atoms): 137 s on 8 vCPUs (AMD EPYC).", "r²SCAN+rVV10 single points that steer the search in the DFT code, 3 runs (85 atoms): 106 to 683 s each on 16 vCPUs (AMD EPYC, Intel Xeon).", "search for sites and paths on the learned potential PET-OMAD-S v1.0.0, corrected to the DFT points so far, 3 runs (85 atoms): 185 to 223 s each on 8 vCPUs (AMD EPYC).", "r²SCAN+rVV10 points that settle a minimum, and its search for lower states, in the DFT code, 2 runs (85 atoms): 1,521 to 3,503 s each on 16 vCPUs (AMD EPYC 9755, Intel Xeon).", "r²SCAN+rVV10 points that settle a saddle, and its search for lower states, in the DFT code, 3 runs (85 atoms): 3,326 to 7,677 s each on 16 vCPUs (AMD EPYC, AMD EPYC 9755, Intel Xeon 6975P-C).", "r²SCAN+rVV10 single point of a clean slab, with the search for lower states, in the DFT code (84 atoms): 519 s on 16 vCPUs (AMD EPYC).", "r²SCAN+rVV10 states of a free atom in the DFT code (1 atoms): 242 s on 8 vCPUs (AMD EPYC).", "r²SCAN+rVV10 single points for the adatom's vibrations in the DFT code, 2 runs (85 atoms): 608 to 1,041 s each on 16 vCPUs (AMD EPYC, Intel Xeon 6975P-C).", "rev-vdW-DF2 relaxation of a clean slab, 2 runs (84 atoms): 36 to 369 s each on 16 vCPUs (AMD EPYC).", "rev-vdW-DF2 single point of a clean slab, with the search for lower states, in the DFT code (84 atoms): 295 s on 16 vCPUs (AMD EPYC).", "rev-vdW-DF2 states of a free atom in the DFT code (1 atoms): 164 s on 8 vCPUs (AMD EPYC).", "rev-vdW-DF2 points that settle a minimum, and its search for lower states, in the DFT code (85 atoms): 652 s on 16 vCPUs (Intel Xeon).", "rev-vdW-DF2 points that settle a saddle, and its search for lower states, in the DFT code (85 atoms): 2,756 s on 16 vCPUs (Intel Xeon).", "RPBE relaxation of a clean slab, 2 runs (84 atoms): 22 to 275 s each on 16 vCPUs (AMD EPYC).", "RPBE single point of a clean slab, with the search for lower states, in the DFT code (84 atoms): 259 s on 16 vCPUs (AMD EPYC).", "RPBE states of a free atom in the DFT code (1 atoms): 49 s on 8 vCPUs (AMD EPYC).", "RPBE points that settle a minimum, and its search for lower states, in the DFT code (85 atoms): 619 s on 16 vCPUs (Intel Xeon).", "RPBE points that settle a saddle, and its search for lower states, in the DFT code (85 atoms): 1,539 s on 16 vCPUs (AMD EPYC)."]}